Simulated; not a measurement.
{"formula": "KNiCoCl6", "space_group": "P312", "property": "electric field gradients and quadrupole couplings", "method": {"name": "r²SCAN+U+rVV10 (U = 2.4 eV on Ni and 2.3 eV on Co)", "program": "our DFT code", "known_error": "In our tests on 74 crystals, none a known magnet or with a U, 83 quadrupole couplings lay typically 10% from the measured ones, but small ones can be far off, and in four salts with nearly degenerate d orbitals Fe's Mössbauer splittings were mostly 1.6 to 3 times too large."}, "notes": ["The gradients are for atoms at rest. Vzz is the tensor's principal value of largest size. A coupling is the size of eQVzz/h, for the isotope's tabulated quadrupole moment Q (Stone, IAEA, INDC(NDS)-0833, 2021).", "The gradient at Ni is less sure than the known error says. In our repeats of gradients over 0.3 × 10²¹ V/m² that passed our other checks, our DFT code's and VASP's sizes differed by over a quarter at 17 of 48 sites of Ni and 12 of 44 of Ir, against 4% of all others.", "The gradients are those of the magnetic state, whose order, uneven filling of the orbitals or slight distortion can give a site a gradient or an asymmetry that the structure's symmetry forbids. Where it makes a site's atoms differ, the largest is given. An NQR line leaves out the hyperfine field of that order, which would split it.", "The remaining notes are on the crystal's structure and ground state.", "In our tests on five chlorides and bromides, the gap in r²SCAN with a U was up to 1.5 eV too narrow.", "r²SCAN+U+rVV10 can choose the wrong magnetic order, or give one to a crystal that really has none."], "caution": "Some of these results are doubtful; see the notes after them.", "values": {"sites": {"K": {"Vzz_1e21_V_per_m2": -1.75, "asymmetry": 0.0, "isotope": "39K", "quadrupole_coupling_size_MHz": 2.56, "highest_NQR_line_MHz": 1.28}, "Ni": {"Vzz_1e21_V_per_m2": 0.46, "asymmetry": 0.0, "isotope": "61Ni", "quadrupole_coupling_size_MHz": 1.8, "highest_NQR_line_MHz": 0.898}, "Co": {"Vzz_1e21_V_per_m2": -0.76, "asymmetry": 0.0, "isotope": "59Co", "quadrupole_coupling_size_MHz": 7.74, "highest_NQR_line_MHz": 1.66}, "Cl": {"Vzz_1e21_V_per_m2": 14.2, "asymmetry": 0.95, "Vzz_axis": "towards a neighbouring Co", "isotope": "35Cl", "quadrupole_coupling_size_MHz": 28.1, "highest_NQR_line_MHz": 16.1}}}, "structure": {"cell": {"a": 6.047, "c": 6.899}, "sites": [["K", "1a", 0, 0, 0], ["Ni", "1d", "1/3", "2/3", 0.5], ["Co", "1f", "2/3", "1/3", 0.5], ["Cl", "6l", 0.3721, 0.0151, 0.6905]], "relaxed_in": "r²SCAN+U+rVV10 (U = 2.4 eV on Ni and 2.3 eV on Co)", "starting_structure": "a calculated one from the Alexandria database"}, "ground_state": {"method": "r²SCAN+U+rVV10", "program": "our DFT code", "energy_above_hull_meV_per_atom": 76, "magnetic_order": "ferromagnetic", "kind_of_order_is_decided_in_this_method": false}, "notes_on_the_results": {"notes": ["By Löwdin's projections, Cl's p orbital along the axis of Vzz holds 1.68 electrons, and the two across it 1.92 each on average. These counts move charge from anions to cations, so they compare only between sites with like neighbours, and to about 0.03 electron. In our tests such counts followed large changes of a gradient, but not always those of about 10%.", "Where the asymmetry is near 1, Vzz's sign and axis say little.", "The remaining notes are on the crystal's structure and ground state.", "The magnetic order is undecided, since the lowest states are too close to rank with confidence."]}, "run_times": {"this_property": ["Our DFT code, r²SCAN+U+rVV10 single point with electric field gradients (9 atoms, 192 k-points, spin-polarised): 54 s on 16 vCPUs (Intel Xeon).", "Our DFT code, r²SCAN+U+rVV10 single point (9 atoms, 192 k-points, spin-polarised): 62 s on 16 vCPUs (Intel Xeon).", "Together these used 31 vCPU-minutes."]}}